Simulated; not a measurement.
{"formula": "Ba4NpN5", "space_group": "I4", "property": "orbital make-up of the electronic states", "method": {"name": "r²SCAN, with Löwdin's projections of the states", "program": "our DFT code", "known_error": "In our tests on 61 crystals, our DFT code and VASP agreed within 0.05 eV on a centre and 1 point on a share nine times in ten, but another choice of orbitals often changes a share by 10 to 60% of itself, and typically moves a centre by 0.1 eV, or by 0.3 for an early metal's d and 0.7 for a metal's p."}, "notes": ["Our DFT code projects the states on free atoms' orbitals, made orthogonal by Löwdin's method, and our own script averages over energy, so counts and shares are approximate.", "A shell's centre is the mean energy of the middle 80% of its filled states, over all its element's atoms, and its marks are the means around their 10% and 90% points. Its count includes its share of the bonds, so a formally empty shell has one too.", "What a shell has below the lowest energy that is counted, as in the 2s bands of N, O and F, is left out, so its count can be short.", "Energies are from the valence-band top, and states are counted down to −12 eV, or −17 for Ba 5p. A shell may have gaps between its marks, so its centre is a mean and needn't be a level. Weight in a distant band can pull a mark far out, and the centre too.", "In reality the 5f states of Np are much changed by spin–orbit coupling and by correlation, which are left out, so their figures are only a rough guide.", "The shares of the highest filled and the lowest empty state are means over any states that are degenerate with them. Those within 0.3 eV can differ, since a flatter band nearby can outweigh that state.", "The rest of the states lies in shells that aren't named, such as most elements' outer s, or in no orbital, as between the atoms. Most metals' empty p shells aren't projected on, so their neighbours' counts and shares take in part of that weight.", "The empty d shell of Ba is projected on for the shares, and not for the counts.", "The d shells of Ba and Np are wide enough to take in part of the neighbours' states, so their weight in the filled states can be too high.", "These states are calculated without spin–orbit coupling, which would split Ba 5p.", "The remaining notes are on the crystal's structure and ground state.", "With spin–orbit coupling a gap in r²SCAN is usually too narrow, so it needn't be nearer the real one than the gap without."], "structure": {"cell": {"a": 8.55, "c": 5.59}, "sites": [["Ba", "8c", 0.1035, 0.2949, 0], ["Np", "2a", 0, 0, 0.4851], ["N", "2a", 0, 0, 0.0971], ["N", "8c", 0.079, 0.2277, 0.5024]], "relaxed_in": "r²SCAN", "starting_structure": "a calculated one from the Alexandria database"}, "values": {"filled_shells": {"Ba 5p": {"electrons_per_atom": 5.9, "centre_eV": -12.87, "lower_mark_eV": -14.1, "upper_mark_eV": -11.4}, "Np 6d": {"electrons_per_atom": 2.2, "centre_eV": -2.76, "lower_mark_eV": -5.4, "upper_mark_eV": -1.9}, "Np 5f": {"electrons_per_atom": 3.7, "centre_eV": -1.71, "lower_mark_eV": -2.8, "upper_mark_eV": -0.8}, "N 2p": {"electrons_per_atom": 4.2, "centre_eV": -1.87, "lower_mark_eV": -3.0, "upper_mark_eV": -0.6}}, "shares_within_0.3_eV_of_the_valence_band_top_percent": {"N 2p": 76, "Ba 5d": 8, "Np 5f": 6, "Np 6d": 1, "the rest": 10}, "shares_within_0.3_eV_of_the_conduction_band_bottom_percent": {"Np 5f": 89, "Ba 5d": 10, "the rest": 1}, "shares_of_the_highest_filled_state_percent": {"N 2p": 78, "Np 5f": 7, "Ba 5d": 5, "the rest": 10}, "shares_of_the_lowest_empty_state_percent": {"Np 5f": 72, "Ba 5d": 26, "the rest": 1}}, "ground_state": {"method": "r²SCAN", "program": "our DFT code", "energy_above_hull_meV_per_atom": 0, "magnetic_order": "none"}, "notes_on_the_results": {"notes": ["The highest energy at which Ba 5p holds most of the states is −11.55 eV, and the next band begins 0.15 eV above that.", "The remaining notes are on the crystal's structure and ground state.", "At its size, the gap in r²SCAN is typically 20 to 40% too narrow, by our tests, and can be under half the real one."]}, "run_times": {"this_property": ["Our DFT code, r²SCAN single point with density of states, 2 runs (10 atoms, 6×6×6 k-mesh, 12×12×12 k-mesh for the density of states): 30 to 44 s each on 16 vCPUs.", "Of these, the runs added for the analysis of the shells (methods run: r²SCAN) used 12 vCPU-minutes.", "Of these, the runs added for the analysis of the band edges (methods run: r²SCAN) used 8.0 vCPU-minutes.", "A calculation may also rest on runs that weren't added for it."]}}